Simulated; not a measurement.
{"formula": "BaMnO3", "space_group": "P6_3mc", "property": "the electronic and static permittivities, Born charges and optical vibrations at Γ", "method": {"name": "the dielectric response, starting from the crystal as relaxed in RPBE", "program": "our DFT code", "run_in": "RPBE", "as_run": ["Our DFT code calculated the response to a field and the vibrations at Γ by perturbation theory in RPBE, for the relaxed crystal, in its magnetic order and averaged over that order's domains."], "by_quantity": ["birefringence: RPBE, of the electrons alone, at long wavelengths; in size", "refractive index: RPBE, of the electrons alone, at long wavelengths"], "in_general": "Perturbation theory gives the electronic permittivity and, except in most magnets, the Born charges. Where it can't take the ground state's functional, another stands in. Harmonic vibrations give the ions' part. Against measurements, r²SCAN's electronic permittivity was typically 5% off (HSE06's 2%), at worst 31% high or 66% low, and the top frequency 3%. Across 120 crystals, r²SCAN's static permittivity was typically 4% off below 20, and 21% above. Our DFT code gives the electrons' response and force constants. A repeat uses VASP. Our own scripts take slopes where runs give only forces or Berry phases, impose symmetry and sum rules, find the modes, and apply Gonze and Lee's formulas."}, "notes": ["Our DFT code calculated the response to a field and the vibrations at Γ by perturbation theory in RPBE, for the relaxed crystal, in its magnetic order and averaged over that order's domains."], "values": {"electronic_permittivity": 5.38, "static_permittivity": 29.3, "refractive_index": 2.319, "birefringence": 0.727, "lowest_optical_vibration_at_Γ_in_cm⁻¹": 52, "highest_vibration_at_Γ_without_the_longitudinal_shift_in_cm⁻¹": 630, "highest_vibration_at_Γ_with_the_longitudinal_shift_in_cm⁻¹": 634}, "structure": {"cell": {"a": 5.851, "c": 4.913}, "sites": [["Ba", "2b", "1/3", "2/3", 0], ["Mn", "2a", 0, 0, 0.1905], ["O", "6c", 0.1466, 0.8534, 0.4381]], "relaxed_in": "RPBE", "starting_structure": "a calculated one from the Materials Project"}, "notes_on_the_results": {"notes": ["Electronic permittivity ε∞, with the ions held: 4.21 in the plane of a and b and 7.72 along c, with a mean of 5.38. Well below the gap and above the vibrations, the mean gives a refractive index of 2.319, and the birefringence is 0.727, with the higher index for a field along c.", "Born charges in e, as means over directions: Ba +3.03 (principal values +2.60, +3.24 and +3.24), Mn +3.35 (principal values +1.85, +1.85 and +6.34), O −2.13 (principal values −3.00, −2.20 and −1.18). For a shift and a field along c they are +2.60, +6.34 and −2.98.", "Static permittivity, with the ions free and the cell held: 19.0 in the plane of a and b and 50.0 along c, with a mean of 29.3. Of the 24.0 that the ions add to the mean, 9.36 comes from the vibration at 52 cm⁻¹ (kinetic energy 43% Ba, 31% Mn and 27% O), 9.10 from that at 103 cm⁻¹ (43% Ba, 31% O and 26% Mn) and 4.74 from that at 333 cm⁻¹ (54% O and 46% Mn). The polar vibrations' mean frequency, weighted by what each adds and taken over inverse squares, is 74 cm⁻¹.", "Optical vibrations at Γ, without the longitudinal shift, run from 52 to 630 cm⁻¹, and number 27. The lowest one's kinetic energy is 43% Ba, 31% Mn and 27% O, and the highest one's 100% O. With the field that a long polar wave brings, the highest frequency in any direction is 634 cm⁻¹, and that vibration's kinetic energy is 67% O and 32% Mn."]}, "run_times": {"this_calculation": ["Our DFT code, RPBE DFPT Γ-point phonons, permittivity and Born charges with their ground state (20 atoms, 48 k-points, 192-point k-mesh for the field's response in a reduced basis, spin-polarised): 17 min on 16 vCPUs (Intel Xeon)."]}}